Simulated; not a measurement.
{"defect": "a vacancy of O", "passivant": "2 F", "place": "0.2 Å into the amorphous InGaZn₄O₇ from interface 2, amorphous InGaZn₄O₇ over amorphous Al₂O₃", "stack": "amorphous Al₂O₃ on amorphous InGaZn₄O₇", "series": ["the passivants of one O vacancy (at O113, a vacancy of O) in a stack of amorphous Al₂O₃ on amorphous InGaZn₄O₇, by the passivant"], "model": "The clean cell has 273 atoms and is 11.0 × 11.0 Å in the plane. It repeats 14 Å of amorphous InGaZn₄O₇ and 11 Å of amorphous Al₂O₃, with no vacuum. The periodic stack has 14 Å of amorphous InGaZn₄O₇ and 11 Å of amorphous Al₂O₃, with two abrupt interfaces and no hydrogen. Both glasses were melted and quenched together, with walls to keep their cations from mixing, on the learned potential NEP89, and then annealed on the learned potential PET-MAD, while a restraint kept the layers from polarising along the normal. This one was chosen from 10 that r²SCAN relaxed, by their energies, gaps, built-in fields and odd coordinations. r²SCAN aged it by keeping whichever of 490 local disturbances lowered it, and relaxed its atoms and its period at a fixed area. The disorder of so small a cell leaves a built-in field of about 0.6 V/nm in the amorphous Al₂O₃, in r²SCAN. It is one model of many possible local structures.", "method": "Plane-wave PAW DFT in our DFT code, with waves that fade out about a cutoff of 510 eV and end at 561, the one k-point (¼, ¼, ¼) and 0.01 eV of Gaussian smearing. The meta-GGA r²SCAN and the screened hybrid HSE06 each relaxed all the atoms, at a fixed lattice. The learned potential PET-MAD, which knows no charge, relaxed 52 starts of the bare defect and 56 with the passivant, and proposed their forms. Rough neutral single points, and then the relaxed states' orbitals, suggested which charges could be stable with the Fermi level between about -0.3 and 4.1 eV on HSE06's scale below. No charge past ±4 was tried, nor past ±2 in a cell that differs from the clean one only by an O atom or an added H. r²SCAN relaxed the likeliest forms, and any that were built by rule, with the charge +2, +1, 0, −1 or −2 when bare and 0 with the passivant. In each charge that the bare defect or the passivated one held, it also relaxed any new form among the lowest two that another learned potential found from those forms and 32 or more distortions. For the bare and the passivated defect that search had two rounds, whose starts and forms are counted together, repeats included. The second had more and other distortions, and handed up to twice as many forms to r²SCAN. HSE06 relaxed the lowest of them, and further starts. Each charge's lowest state was then solved again with a free spin and a search for lower electronic states. A charge counts only if it stays at the defect, and its periodic images are removed by this study's own solution of Komsa and Pasquarello's model for layered dielectrics. The single points are only of the charges that HSE06 holds. So small a cell can't show a shallow level. A layer's band edges are calculated apart, in the same functional on a k-mesh, and lined up by the potential at its inner atoms. They are the bulk material's, and lack a thin layer's confinement, though a monolayer's are those of the lone sheet. A crystal's have r²SCAN's shift from spin–orbit coupling, which nothing else has, and a glass's lie in the tails of its bands. No energy has vibrations or temperature.", "known_errors": "Against 10 measured activation energies of H₂'s reaction with dangling bonds and of the H's loss, with zero-point terms, HSE06 was 0.35 eV off on average (16% of their size). That missed our marks, but beat predicting no change between like cases. The others' mean misses were: HISS 0.36 eV (17%), r²SCAN 0.39 eV (18%). At the Si and Ge of a channel, its barriers counted from H₂ in the gas were on average 0.33 eV too low (21%), and its energies to free an H atom 0.48 eV too high (18%). Some of the measured barriers count from H₂ dissolved in the oxide, which could move that first error by 0.1 eV (6%) either way. Those are all in Si, SiGe, SiC or SiO₂, and no other material's, passivant's or step's energy was checked. r²SCAN's anharmonic X–H stretches were on average 2.6% from 12 measured ones, some of them on free surfaces. That failed our check, as it did no better between like cases than predicting no change. Against 10 measured levels of dangling bonds at Si and SiC under SiO₂, HSE06 was 0.58 eV off on average (28% of the gap). That failed our check, as it did no better between like cases than predicting no change. On Si its +1/0 levels were on average 0.31 eV too low (28%), and its 0/−1 levels 0.13 eV too high (12%). On SiC those of a C adatom over a second-layer C, which may not be the measured centre, were 2.01 eV too high (62%). Against 46 measured levels of main-group defects in bulk crystals, placed in the middle of such stacks' channels, HSE06 gave a value for 43, and was 0.13 eV off on average (7% of the gap). That missed our marks, but beat predicting no change between like cases. Against 24 measured levels of transition metals placed likewise, HSE06 was 0.18 eV off on average (13% of the gap). That passed our check. Against 9 measured levels in insulators, which are less surely assigned, HSE06 gave a value for 7, and was 0.54 eV off on average (8% of the insulator's calculated gap), mostly too low. That missed our marks, but beat predicting no change between like cases. Against 36 measured valence offsets at insulators, HSE06 was 0.73 eV off on average (36% of their size), mostly too low. That missed our marks, but beat predicting no change between like cases. HSE06's isotropic hyperfine couplings were a median of 22% from 9 measured ones. That missed our marks, but beat predicting no change between like cases. A 4×4 k-mesh moved r²SCAN's formation energies of seven defects by up to 0.03 eV (about 1%) in a stack on Si that is 12 Å wide, and a Si vacancy's by 0.18 eV (about 5%) in one of 11 Å. The search for forms had one round unless the method says two, and it can miss a lower one, above all in a glass. After one round, a harder search put some charge over 0.1 eV lower in r²SCAN in 18 of 70 random defects, by 0.55 eV on average (19% of those formation energies) and up to 1.3. After two, a third round did so in 8 of 50 others, by 0.47 eV on average (23% of those formation energies) and up to 1.0. A state with fewer than two unpaired electrons had our DFT code's light search for lower electronic states, and its standard one lowered none of 180 such states. In 139 defects, VASP's r²SCAN levels on the same structures differed by 0.02 eV on average (0.8% of the first layer's HSE06 gap). In 73 cases drawn at random, a wider search from another seed found a passivated form over 0.1 eV lower in r²SCAN for 21, by up to 3.44 eV (74% of its binding energy). In 69 cases, VASP's r²SCAN binding energy on the same structures differed by 0.03 eV on average (0.5%).", "notes": ["The lone interstitial: In HSE06's charge −1 it brings the new bonds In18–F274 and Zn41–F274. Charge +1 is lower in part of the gap, with holes in a new bond between two of the stack's anions beside the F. At the valence edge only the ion is used, since such a glass can trap holes in that way by itself.", "Bare: No vacancy was annealed. An ionic glass can close up around an ionised one, so charge +2 may reach lower forms, which would raise its levels. In two bulk cells of amorphous IGZO, anneals gained 0.5 to 0.9 eV, though much of that may have been the glass's own ageing.", "Bare: A level within about 1 eV of an edge of amorphous InGaZn₄O₇ may be that of a carrier which the glass traps by itself, beside the defect.", "Bare: At a level outside the gap of amorphous InGaZn₄O₇, one of the two charges would in time give its carrier to those bands. It stays at the defect here, since this thin cell's gap is wider or its own atoms hold it.", "With the passivant: No other charge was run, as no form had an orbital at the defect that could take one in that range. This cell can't show a shallow level."], "conventions": "Edges, levels and orbitals count from each functional's own valence edge of amorphous InGaZn₄O₇, where that layer comes nearest to the bare defect, though a lone interstitial inside that layer counts from the edge at its own place. A built-in field makes that edge vary with depth, which moves any energy that changes the charge. A binding energy is what it takes to remove the passivant, and a reaction energy is negative where passivation gives energy off. An energy at an edge or at mid-gap has the Fermi level there in amorphous InGaZn₄O₇, and each defect in its lowest held charge. Atoms keep their numbers in the clean stack, added ones follow those, and z runs across the layers. Each near atom is at its periodic image nearest the defect, so a bond may cross the cell's edge. An IAO charge is an atom's charge in our DFT code's intrinsic atomic orbitals.", "band_edges_eV": {"HSE06": {"amorphous InGaZn₄O₇": {"valence": 0.0, "conduction": 2.47}, "amorphous Al₂O₃": {"valence": -0.11, "conduction": 5.33}}, "HISS": {"amorphous InGaZn₄O₇": {"valence": 0.0, "conduction": 3.4}, "amorphous Al₂O₃": {"valence": -0.2, "conduction": 6.31}}, "TASK": {"amorphous InGaZn₄O₇": {"valence": 0.0, "conduction": 2.25}, "amorphous Al₂O₃": {"valence": -0.3, "conduction": 5.82}}, "r²SCAN": {"amorphous InGaZn₄O₇": {"valence": 0.0, "conduction": 1.32}, "amorphous Al₂O₃": {"valence": -0.14, "conduction": 4.23}}}, "binding_energy_eV": {"against 2 free F atoms": {"with both in charge 0": {"HSE06": 9.85, "HISS": 10.05, "r²SCAN": 10.65}, "at the valence edge": {"HSE06": 5.05, "HISS": 4.28, "r²SCAN": 7.57}, "at mid-gap": {"HSE06": 7.52, "HISS": 7.68, "r²SCAN": 8.89}, "at the conduction edge": {"HSE06": 9.85, "HISS": 10.05, "r²SCAN": 10.21}}, "against 2 separate atoms of interstitial F, as found at one place 7.0 Å into the amorphous InGaZn₄O₇": {"at the valence edge, with that as the fluoride ion": {"HSE06": 1.67, "r²SCAN": 1.74}, "at mid-gap, with that as the fluoride ion": {"HSE06": 1.67, "r²SCAN": 1.74}, "at the conduction edge, with that as the fluoride ion": {"HSE06": 1.52, "r²SCAN": 1.74}, "at mid-gap, with that in its lowest charge, which in HSE06 is +1": {"HSE06": 1.5, "r²SCAN": 1.74}}}, "reaction_energy_at_mid-gap_eV": {"exchanging atoms with F₂ molecules": {"HSE06": -5.97, "HISS": -6.38, "r²SCAN": -7.18}, "from 2 HF, giving off H₂": {"HSE06": -0.16, "HISS": -0.3, "r²SCAN": -1.54}}, "effect on the gap of amorphous InGaZn₄O₇": {"bare, it has a deep level in the gap; with the passivant, it is neutral across the gap": ["HSE06", "HISS"], "bare, it has the charge +2 across the gap, as a fixed charge or an ionised donor; with the passivant, it is neutral across the gap": ["r²SCAN"]}, "lowest_held_charges_as_the_Fermi_level_rises_through_that_gap": {"bare": {"HSE06": ["+2", "0"], "HISS": ["+2", "0"], "TASK": ["+2", "0"], "r²SCAN": ["+2"]}, "passivated": {"HSE06": ["0"], "HISS": ["0"], "r²SCAN": ["0"]}}, "charge_transition_levels_eV": {"bare": {"+2/+1, which are never the lowest together in HSE06": {"HSE06": 2.71, "HISS": 3.37, "TASK": 2.02, "r²SCAN": 1.71}, "+2/0": {"HSE06": 2.4, "HISS": 2.88, "TASK": 1.84, "r²SCAN": 1.54}, "+1/0, which are never the lowest together in HSE06": {"HSE06": 2.09, "HISS": 2.4, "TASK": 1.66, "r²SCAN": 1.37}}, "passivated": "No deep level was found."}, "agreement_of_the_functionals": {"spread_of_the_binding_energy_at_mid-gap": "1.37 eV, or 18% of HSE06's binding energy", "all_give_the_reaction_with_the_elements_one_sign": true, "all_give_one_effect_on_the_gap": false}, "bare_at_mid-gap_in_HSE06": [{"charge": "+2", "net_spin_moment_mu_B": 0, "atoms": [{"atom": "Al152", "bonds_angstrom": {"O221": 1.773, "O135": 1.778, "O129": 1.783, "O100": 1.953}, "bond_angles_degrees": [80.8, 92.4, 101.5, 111.7, 121.9, 144.9], "iao_charge": 1.35, "iao_charge_in_the_clean_stack": 1.29}, {"atom": "Zn58", "bonds_angstrom": {"O95": 1.833, "O242": 1.852, "O235": 1.954}, "bond_angles_degrees": [83.5, 110.4, 159.5], "iao_charge": 1.51, "iao_charge_in_the_clean_stack": 1.52}, {"atom": "In19", "bonds_angstrom": {"O271": 2.045, "O97": 2.113, "O120": 2.161, "O69": 2.163, "O212": 2.228}, "iao_charge": 1.16, "iao_charge_in_the_clean_stack": 1.16}, {"atom": "In16", "bonds_angstrom": {"O86": 2.024, "O83": 2.065, "O99": 2.144, "O97": 2.274, "O71": 2.38}, "iao_charge": 1.15, "iao_charge_in_the_clean_stack": 1.14}, {"atom": "O271", "bonds_angstrom": {"In19": 2.045, "In13": 2.095, "Zn32": 2.119}, "bond_angles_degrees": [90.4, 116.6, 130.0], "iao_charge": -0.97, "iao_charge_in_the_clean_stack": -0.96}, {"atom": "Zn60", "bonds_angstrom": {"O93": 1.943, "O110": 1.956, "O79": 1.986, "O253": 2.154}, "bond_angles_degrees": [83.0, 83.8, 108.6, 112.9, 125.0, 125.7], "iao_charge": 1.47, "iao_charge_in_the_clean_stack": 1.47}, {"atom": "O80", "bonds_angstrom": {"Ga7": 1.857, "Zn37": 1.933, "Zn66": 1.957}, "bond_angles_degrees": [110.9, 115.5, 133.5], "iao_charge": -1.15, "iao_charge_in_the_clean_stack": -1.16}], "distances_across_the_defect_angstrom": {"Zn58–In19": 3.83, "Al152–Zn58": 4.34, "Al152–In19": 5.53}, "new_bonds_angstrom": {"O100–Al152": 1.95}, "broken_bonds_angstrom": {"In16–O271": 2.81, "Zn60–O80": 2.7}, "largest_move_of_a_host_atom_angstrom": {"within 5 Å": 1.32, "beyond": 0.25}, "included_correction_for_periodic_images_eV": 0.25}], "passivated_in_HSE06": [{"charge": "0", "net_spin_moment_mu_B": 0, "atoms": [{"atom": "F274", "bonds_angstrom": {"Zn58": 2.059, "In19": 2.146}, "bond_angles_degrees": [114.8], "iao_charge": -0.61}, {"atom": "F275", "bonds_angstrom": {"Al152": 1.715}, "iao_charge": -0.55}, {"atom": "Al152", "bonds_angstrom": {"F275": 1.715, "O221": 1.75, "O135": 1.751, "O129": 1.809}, "bond_angles_degrees": [91.4, 102.6, 106.5, 108.0, 120.3, 128.7], "iao_charge": 1.39, "iao_charge_in_the_clean_stack": 1.29}, {"atom": "Zn58", "bonds_angstrom": {"O242": 1.887, "O95": 1.903, "O235": 2.028, "F274": 2.059}, "bond_angles_degrees": [79.9, 87.5, 103.9, 109.9, 140.2, 148.5], "iao_charge": 1.53, "iao_charge_in_the_clean_stack": 1.52}, {"atom": "In19", "bonds_angstrom": {"O271": 2.094, "F274": 2.146, "O97": 2.169, "O69": 2.179, "O120": 2.239, "O212": 2.287}, "iao_charge": 1.2, "iao_charge_in_the_clean_stack": 1.16}, {"atom": "In16", "bonds_angstrom": {"O86": 2.035, "O83": 2.066, "O99": 2.146, "O97": 2.18, "O71": 2.45}, "iao_charge": 1.14, "iao_charge_in_the_clean_stack": 1.14}, {"atom": "O271", "bonds_angstrom": {"Zn32": 2.08, "In19": 2.094, "In13": 2.102}, "bond_angles_degrees": [92.1, 116.8, 132.4], "iao_charge": -0.98, "iao_charge_in_the_clean_stack": -0.96}, {"atom": "In20", "bonds_angstrom": {"O109": 2.166, "O135": 2.186, "O240": 2.212, "O226": 2.223, "O120": 2.28}, "iao_charge": 1.27, "iao_charge_in_the_clean_stack": 1.25}], "distances_across_the_defect_angstrom": {"Al152–Zn58": 3.51, "Zn58–In19": 3.54, "Al152–In19": 4.52}, "new_bonds_angstrom": {"In19–F274": 2.15, "Zn58–F274": 2.06, "Al152–F275": 1.71}, "broken_bonds_angstrom": {"In16–O271": 2.83, "In20–O139": 2.63}, "largest_move_of_a_host_atom_angstrom": {"within 5 Å": 0.49, "beyond": 0.14}, "included_correction_for_periodic_images_eV": 0.0, "near_atoms_angstrom": {"F274": [-0.25, 0.8, 0.77], "F275": [0.3, -0.96, -0.9], "Al152": [0.63, 0.31, -2.0], "Zn58": [-2.18, 0.73, 0.05], "In19": [0.14, -0.53, 2.41], "O135": [0.91, 1.94, -1.41], "O242": [-2.49, -0.92, -0.81], "In20": [1.92, 2.05, 0.52], "O212": [-1.56, -1.82, 1.6], "O120": [2.17, 0.32, 1.99], "Al175": [-1.88, -2.35, -0.08], "O221": [-0.83, 0.38, -2.96], "O129": [2.23, -0.41, -2.42], "O69": [1.31, -2.33, 2.02], "Ga1": [1.12, -3.21, 0.4], "O82": [2.58, -2.3, -0.3], "O68": [-0.52, -3.45, -0.45], "O95": [-2.65, 1.95, 1.44], "O109": [3.52, 0.99, -0.49], "O97": [-0.79, 1.15, 3.42], "Zn59": [-1.08, 2.75, 2.34], "O226": [0.46, 3.48, 1.38], "Al156": [2.41, -2.11, -2.01], "O235": [-3.27, 1.36, -1.53], "O271": [0.12, -1.25, 4.38], "O240": [2.97, 3.96, 0.14], "Zn32": [0.79, -3.13, 3.77], "O83": [-3.37, -1.23, 3.72], "In16": [-2.27, 0.21, 4.71], "O99": [-3.71, 1.79, 4.44], "O86": [-0.95, 0.85, 6.12], "In13": [0.91, -0.5, 6.17], "O71": [-3.77, -0.12, 6.62]}}], "higher_forms_with_the_passivant": {"charge 0": {"HSE06": [{"eV_higher": 0.03, "net_spin_moment_mu_B": 0, "new_bonds_angstrom": {"In19–F274": 2.13, "In20–F274": 2.4, "Zn43–O235": 2.04, "Zn58–O212": 2.04, "Zn58–F274": 2.18, "Zn60–O253": 2.14, "O130–Al145": 2.25, "Al152–F275": 1.75, "Al175–O214": 1.95}, "broken_bonds_angstrom": {"In16–O271": 2.83, "Zn43–O89": 3.12, "Zn43–O141": 2.46, "Zn58–O235": 2.97, "Zn60–O80": 2.98, "Al191–O214": 2.43}}], "r²SCAN": [{"eV_higher": 0.07, "net_spin_moment_mu_B": 0, "new_bonds_angstrom": {"In19–F274": 2.15, "In20–F274": 2.4, "Zn43–O235": 2.05, "Zn58–O212": 2.05, "Zn58–F274": 2.18, "Al152–F275": 1.75, "Al175–O214": 1.96, "Al175–F275": 2.18}, "broken_bonds_angstrom": {"Zn43–O89": 3.11, "Zn43–O141": 2.45, "Zn58–O235": 2.95, "Al191–O214": 2.43}}, {"eV_higher": 0.28, "net_spin_moment_mu_B": 0, "new_bonds_angstrom": {"In13–F275": 2.25, "In19–F275": 2.35, "In21–F275": 2.3, "Zn30–O271": 2.07, "Al152–F274": 1.75}, "broken_bonds_angstrom": {"Zn32–O271": 2.65}}, {"eV_higher": 0.67, "net_spin_moment_mu_B": 0, "new_bonds_angstrom": {"Zn25–F275": 2.06, "Zn29–F275": 2.19, "Zn58–F275": 2.15, "Al152–F274": 1.76}}, {"eV_higher": 0.98, "net_spin_moment_mu_B": 0, "new_bonds_angstrom": {"Ga1–F275": 2.1, "In19–F274": 2.19, "In20–F274": 2.31, "Zn26–O68": 2.3, "Zn58–F274": 2.04, "O100–Al152": 1.91, "Al175–F275": 1.95}, "broken_bonds_angstrom": {"In20–O139": 2.88, "O100–Al165": 2.47, "Al173–O201": 2.52}}]}}, "run_times": ["r²SCAN relaxation in our DFT code, 40 runs (272 to 274 atoms): 41 to 583 s each on 16 vCPUs (AMD EPYC, Intel Xeon).", "search of the defect's forms with the learned potential PET-MAD, 6 runs (272 to 274 atoms): 247 to 514 s each on 16 vCPUs (AMD EPYC, Intel Xeon).", "r²SCAN single point with a search for lower states in our DFT code, 6 runs (272 to 274 atoms): 125 to 315 s each on 16 vCPUs (AMD EPYC, Intel Xeon).", "r²SCAN rough single points on the proposed forms in our DFT code, 15 runs (272 to 274 atoms): 26 to 344 s each on 16 vCPUs (AMD EPYC, Intel Xeon).", "relaxations with a learned potential, and not DFT, 10 runs (272 to 274 atoms): 8 to 22 s each on one shared H100.", "HSE06 relaxation in our DFT code, 2 runs (273 to 274 atoms): 400 to 564 s each on 16 vCPUs (AMD EPYC).", "HSE06 single point with a search for lower states in our DFT code (273 atoms): 607 s on 32 vCPUs (AMD EPYC).", "HSE06 relaxation in our DFT code, 4 runs (272 to 274 atoms): 21 to 38 s each on one H100.", "HSE06 relaxation in our DFT code, 5 runs (272 to 274 atoms): 17 to 36 s each on one H200.", "HSE06 single point with a search for lower states in our DFT code, 5 runs (272 to 274 atoms): 37 to 44 s each on one H200.", "HSE06 single point with a search for lower states in our DFT code, 2 runs (272 to 274 atoms): 39 to 41 s each on one H100.", "HISS single point with a search for lower states in our DFT code, 2 runs (272 to 274 atoms): 52 to 56 s each on one H200.", "HISS single point with a search for lower states in our DFT code (273 atoms): 625 s on 32 vCPUs (AMD EPYC).", "HISS single point with a search for lower states in our DFT code, 2 runs (272 atoms): 59 to 62 s each on one H100.", "TASK single point with a search for lower states in our DFT code, 4 runs (272 to 273 atoms): 135 to 240 s each on 16 vCPUs (AMD EPYC).", "HSE06 relaxation in our DFT code (274 atoms): 873 s on 32 vCPUs (AMD EPYC)."]}